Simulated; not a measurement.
{"formula": "CsOs2O6", "space_group": "Fd-3m", "property": "the elastic constants, and the bulk, shear and Young's moduli, in a hybrid", "method": {"name": "small strains in a hybrid, starting from the crystal as relaxed in HSEsol", "program": "dft", "run_in": "HSEsol", "in_general": "The crystal is strained slightly along each independent direction, in the hybrid that relaxed it and its own magnetic order. Each cell's atoms are relaxed on a coarse k-mesh, and r²SCAN's change of stress on a fine one corrects for that, except in a magnetic or correlated insulator, or where a strain nearly closes r²SCAN's gap. The moduli are Hill's means at 0 K. The DFT code relaxes the crystal and each strained cell's atoms, and gives the stresses. Our own scripts combine them and fit the constants.", "caveats": ["Those differ slightly, which adds to the error of any difference between the runs, and can by itself fail a check."]}, "caution": "Some of these results are doubtful; see the notes after them.", "structure": {"origin_choice": 2, "cell": {"a": 10.07}, "sites": [["Cs", "8a", 0.125, 0.125, 0.125], ["Os", "16d", 0.5, 0.5, 0.5], ["O", "48f", 0.4356, 0.125, 0.125]], "relaxed_in": "HSEsol", "starting_structure": "a calculated one from the Materials Project"}, "values": {"bulk_modulus_in_GPa": null, "shear_modulus_in_GPa": null, "Young's_modulus_in_GPa": null}, "notes_on_the_results": {"notes": ["There are no reliable elastic constants in HSEsol. A strained cell lies 8.7 meV per atom lower than it would if its stress were linear in the strain, so the stresses give no reliable elastic constants. That can happen where a strain lets an open shell's orbitals or spins settle into another state, or where the crystal is near an instability.", "A linear fit to the stresses all the same gives, in GPa, C₁₁ = 243, C₁₂ = 108, C₄₄ = 92.9 (atoms relaxed under strains of about 2%, averaged over magnetic domains). Hill's mean of those gives a bulk modulus of 153 GPa and a shear modulus of 81.8 GPa. These numbers may be far off, and don't count as results."], "on_the_method": {"caveats": ["Its ground state is ferrimagnetic by opposed spins, unequal in size or number, on sites that are all alike in the starting structure."]}}, "run_times": {"this_calculation": ["r²SCAN relaxation in a fixed cell for the elastic constants, 10 runs (36 atoms, 384 k-points, spin-polarised): from 13 min (7 steps) to 1.8 h (13 steps) on 16 vCPUs, summing to 8.7 h.", "HSEsol relaxation in a fixed cell for the elastic constants, 5 runs (36 atoms, 8 k-points, spin-polarised): from 17 min (7 steps) to 66 min (11 steps) on 16 vCPUs, summing to 3.0 h.", "r²SCAN single point for the elastic constants, 14 runs (36 atoms, spin-polarised): from 42 s (8 k-points) to 96 s (18 k-points) on 4 vCPUs (Intel Xeon), summing to 15 min.", "r²SCAN single point for the elastic constants, 4 runs (36 atoms, 18 k-points, spin-polarised): 12 to 27 s each on 16 vCPUs, summing to 75 s.", "r²SCAN single point for the elastic constants, 10 runs (36 atoms, 384 k-points, spin-polarised): 2.6 to 24 min each on 16 vCPUs, summing to 86 min.", "HSEsol single point for the elastic constants, 4 runs (36 atoms, 18 k-points, spin-polarised): 10 to 14 min each on 32 vCPUs, summing to 49 min.", "Together these used 238 vCPU-hours."]}}